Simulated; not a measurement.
{"formula": "Na3Er2TmTe6", "space_group": "C2/m", "property": "refractive index and optical absorption", "method": {"name": "r²SCAN+rVV10 by independent particles, moved to HSE06's gap, without excitons, local fields, phonons or spin–orbit coupling", "program": "our DFT code", "known_error": "We have no test with 4f electrons held in the core, and in our tests on 54 other crystals with direct gaps over 1.2 eV, it missed the refractive index measured below the gap by 3% on average."}, "notes": ["If p, d or f levels of Te form a band edge, spin–orbit coupling mixes them, which can brighten a weak or forbidden transition, though not one that parity forbids, and can shrink the spread between polarisations. The 4f electrons of Er and Tm are held in the core, so every transition from or to them is missing, and the real crystal can absorb light below these onsets.", "The onsets share the error of HSE06's gap. In our tests on six semiconductors with 4f electrons in the core, HSE06's gap was narrower than the measured one, mostly an edge of absorption, by 0.35 eV on average and by up to 0.6.", "Coordinates of k are in the reciprocal axes of the conventional cell.", "The remaining notes are on the crystal's structure and ground state.", "Er and Tm are calculated as trivalent, with their 4f electrons held in the core, so those moments and levels are left out. Their PAW files are pslibrary's, regenerated with an added f projector that was set by agreement with VASP.", "Tm's empty 4f level may really lie below the conduction band, and narrow the gap.", "The gap in r²SCAN+rVV10 is typically 20 to 30% too narrow, by our tests.", "With spin–orbit coupling a gap in r²SCAN+rVV10 is usually too narrow, so it needn't be nearer the real one than the gap without.", "The ground state's values with spin–orbit coupling are our DFT code's without it, plus the changes that VASP finds in r²SCAN, since our DFT code can't add it with our PAW files that hold 4f electrons in the core."], "caution": "Some of these results are doubtful; see the notes after them.", "structure": {"cell": {"a": 7.535, "b": 13.049, "c": 7.835, "beta": 108.69}, "sites": [["Na", "2a", 0, 0, 0], ["Na", "4g", 0, 0.333, 0], ["Er", "4h", 0, 0.1666, 0.5], ["Tm", "2d", 0, 0.5, 0.5], ["Te", "4i", 0.2453, 0, 0.7328], ["Te", "8j", 0.2437, 0.3338, 0.7327]], "relaxed_in": "r²SCAN+rVV10", "starting_structure": "a calculated one from the Alexandria database"}, "values": {"refractive_index_at_long_wavelengths": 2.6, "electronic_permittivity": 6.77, "refractive_index_at_589_nm": 2.9, "refractive_index_at_589_nm_by_polarisation": {"perpendicular to the ab plane": 2.7, "along a": 3.0, "along b": 3.0}, "birefringence_at_long_wavelengths": 0.17, "birefringence_at_589_nm": 0.298, "abbe_number": null, "onset_of_direct_absorption_at_1_per_μm_eV": 2.99, "onset_above_band_gap_eV": 1.17, "onset_of_direct_absorption_at_10_per_μm_eV": 3.07, "direct_absorption_at_589_nm_per_μm": 0, "efficiency_of_an_ideal_solar_cell_0.5_μm_thick_by_direct_absorption_percent": 2.6}, "ground_state": {"method": "r²SCAN+rVV10", "program": "our DFT code", "energy_above_hull_meV_per_atom": 0, "magnetic_order_without_4f_moments": "none"}, "notes_on_the_results": {"notes": ["Every transition is moved up by 0.38 eV, which makes the least direct gap 2.53 eV, as in HSE06. The band gap in HSE06 is 1.82 eV, and without phonons nothing is absorbed between the two.", "The transition across r²SCAN+rVV10's least direct gap, at a point near k = (0, 0.8, 0.01), is forbidden or nearly so: its Kane energy 2|p|²/m is under 0.01 eV. The first transition at that point whose mean Kane energy is 1 eV or more lies 0.82 eV higher.", "Direct absorption that is under 1 per μm, but can still matter in a thick piece, begins at the least direct gap of 2.53 eV.", "Some polarisation reaches 1 per μm at 2.98 eV, and at 3.10 eV all of them do, a spread of 0.12 eV. The first polarisation lies along b and the last perpendicular to the ab plane, 90° apart.", "Up to 10 eV, the mean ε₂, smoothed by 0.1 eV, has peaks of 16 at 3.3 eV and 12 at 5.5 eV.", "The mean index rises by 0.3359 from 656 to 486 nm, for an Abbe number of 5.7, which doesn't count, since the crystal absorbs at or near those wavelengths.", "Sunlight (AM1.5G) offers 19.1 mA/cm² above the band gap of 1.82 eV, of which a film 500 nm thick on a mirror, with no reflection at its front, absorbs 2.0 by direct transitions. With only the radiative loss of a perfect absorber with that gap, a film's efficiency would be 2.6%. With so indirect a gap a real film also absorbs with a phonon's help, as silicon does, and could be far more efficient.", "Spin–orbit coupling, which is left out, narrows the least direct gap by an estimated 0.14 eV, and may move the onsets by as much. A solar cell's efficiency could be far from this one.", "The remaining notes are on the crystal's structure and ground state.", "The ground state's band edges weren't searched for again with spin–orbit coupling, so its gap with that may be too wide."]}, "run_times": {"this_property": ["Our DFT code, HSE06 single point with band energies (12 atoms, 36 k-points, bands at 5 k-points): 2.8 min on 16 vCPUs (Intel Xeon).", "Our DFT code, r²SCAN+rVV10 single point with independent-particle optics (12 atoms, 60 k-points, 157 bands, k·p interpolation between the k-points): 3.5 min on 4 vCPUs (Intel Xeon).", "Our DFT code, r²SCAN+rVV10 single point with independent-particle optics (12 atoms, 60 k-points, 1 k-point for the optics, 39 empty bands): 59 s on 4 vCPUs (Intel Xeon).", "Together these used 62 vCPU-minutes."]}}